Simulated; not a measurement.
{"formula": "ZnAl10O16", "space_group": "R3m", "property": "point defect", "of": {"defect": "F on O's site", "site": ["O", "9b", 0.165, 0.835, 0.7629]}, "method": {"name": "HSE06 supercell at one k-point, with the atoms held where r²SCAN left them after a search in PBEsol, and corrected for its size", "program": "VASP 6.6.1, with our DFT code for the band gap and the permittivities, and pydefect 0.10.1 for the correction"}, "notes": ["But for a few atoms, the crystal's cell is nearly 2 copies of a smaller one. The smaller cell's bands and phonon branches are folded into this one's zone, so a gap may be direct, or a state or mode lie at Γ, only by that folding.", "Only the nearest neighbours are listed, so longer bonds may be left out.", "The remaining notes are on the crystal's structure and ground state.", "The gap in r²SCAN is typically 20 to 30% too narrow, by our tests."], "caution": "Some of these results are doubtful; see the notes after them.", "values": {"host_band_gap_eV": 6.41, "stable_charges": [1, 0], "further_charges_may_be_stable": true, "transition_levels": [{"charges": "+1/0", "above_valence_band_eV": null, "below_conduction_band_eV": null}]}, "structure": {"cell": {"a": 5.656, "c": 27.116}, "sites": [["Zn", "3a", 0, 0, 0.0002], ["Al", "3a", 0, 0, 0.1185], ["Al", "3a", 0, 0, 0.3118], ["Al", "3a", 0, 0, 0.5001], ["Al", "3a", 0, 0, 0.6213], ["Al", "9b", 0.1615, 0.8385, 0.8895], ["Al", "9b", 0.1686, 0.8314, 0.3968], ["O", "3a", 0, 0, 0.1874], ["O", "3a", 0, 0, 0.4344], ["O", "3a", 0, 0, 0.6878], ["O", "3a", 0, 0, 0.9273], ["O", "9b", 0.1542, 0.8458, 0.2676], ["O", "9b", 0.165, 0.835, 0.7629], ["O", "9b", 0.166, 0.834, 0.5237], ["O", "9b", 0.1875, 0.8125, 0.0217]], "relaxed_in": "r²SCAN", "starting_structure": "a calculated one from the Materials Project"}, "ground_state": {"method": "r²SCAN", "program": "our DFT code", "energy_above_hull_meV_per_atom": 29, "magnetic_order": "none"}, "notes_on_the_results": {"notes": ["Charges from +1 to −1 were calculated, in a supercell of 81 atoms whose images lie 9.6 Å apart. There, at one mean-value k-point, away from Γ, VASP relaxed 13 defect structures with PBEsol, and then, with r²SCAN, the best at each charge that the defect held. A relaxation stops, often at its first step in the second functional, once it is predicted to gain under 4 meV more in the first or 8 meV in the second, and that gain is counted. One that runs out of steps may have up to 50 meV left. The size correction (after Kumagai and Oba) uses a static permittivity of 8.4 to 8.6 by axis. Of three sites it is on the one that is lowest at a charge of +1, by 0.01 and 0.75 eV in PBEsol. Its other charges were started only there, and on another site its levels may differ. Of the eight sites that O has, only three were calculated.", "VASP then ran HSE06 on three of the defect's structures and on the perfect cell, with the atoms held. Those are the states that were stable in r²SCAN or might become so, and the hybrid hasn't tested any other charge. The valence-band top is the perfect cell's highest level, moved by r²SCAN's step from its k-point to the true top, and the gap of 6.4 eV is HSE06's by our DFT code.", "As the Fermi level rises through the gap, the defect's charge goes from +1 to 0. (+1/0) isn't settled: at a charge of 0, the study in r²SCAN, with self-interaction taken out, traps its electron, and the hybrid binds it less than that study does, and by under 0.6 eV if at all, on a structure from that study. It isn't known whether the defect can turn negative.", "Counting from the valence-band top, the study from r²SCAN's energies, in the same gap, has (+1/0) at 6.03 eV. That study's energy at a charge of 0 isn't plain r²SCAN's, whose self-interaction tends to spread a carrier. The trapped electron's energy is taken from its orbital, as calculated in the same structure without that carrier. Not all of that study's levels are settled.", "At a charge of +1, it has 3 Al at 1.85 to 2.05 Å, where O had 3 Al at 1.76 to 1.84 Å.", "With self-interaction taken out, the study in r²SCAN traps an electron 0.38 eV from the conduction-band bottom, at a charge of 0. Methods can differ by half an eV or more on such a carrier, even on one structure.", "These further numbers aren't settled. A state at a charge of 0 isn't counted, since a carrier is bound less than in r²SCAN with its self-interaction taken out. If it is counted, then by HSE06's own states, at +1 and 0, (+1/0) lies 0.00 eV below the conduction-band bottom.", "No starting structure put a second electron into the first one's distortion, so a state with two may lie lower than any here, which would deepen its level or add one.", "HSE06 often makes so wide a gap too narrow, by a few tenths of an eV or, in the widest, by over 2 eV, so levels may lie further from one edge or both than is given, and one just inside the true gap may be missed."], "on_the_method": {"known_error": "Twenty donors' levels were 0.13 eV from measured ones on average, but the eight deeper than 0.1 eV were 0.3 off and the worst 1.2."}}, "run_times": {"this_property": ["Our DFT code, r²SCAN single point (27 atoms, 32 k-points): 10 s on 4 vCPUs (Intel Xeon Platinum 8488C).", "Our DFT code, HSE06 single point with band energies (27 atoms, 25 k-points, bands at 1 k-point): 41 s on 16 vCPUs (AMD EPYC).", "Our DFT code, r²SCAN single point with band energies (27 atoms, 108 k-points, bands at 4 k-points): 18 s on 4 vCPUs (AMD EPYC).", "Our DFT code, r²SCAN DFPT Γ-point phonons, permittivity and Born charges with their ground state (27 atoms, 32 k-points, further k-points of its own for the field's response): 43 s on 16 vCPUs (AMD EPYC).", "pydefect, finite-size charge corrections, 19 runs: 2 to 3 s each on 4 vCPUs, summing to 40 s.", "Its runs, timed or not, include those on the perfect crystal, and the semilocal search for the defect's structures."]}}